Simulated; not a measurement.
{"formula": "TlBaScF6", "space_group": "P312", "property": "orbital make-up of the electronic states", "method": {"name": "r²SCAN, with Löwdin's projections of the states", "program": "our DFT code", "known_error": "In our tests on 61 crystals, our DFT code and VASP agreed within 0.05 eV on a centre and 1 point on a share nine times in ten, but another choice of orbitals often changes a share by 10 to 60% of itself, and typically moves a centre by 0.1 eV, or by 0.3 for an early metal's d and 0.7 for a metal's p."}, "notes": ["Our DFT code projects the states on free atoms' orbitals, made orthogonal by Löwdin's method, and our own script averages over energy, so counts and shares are approximate.", "A shell's centre is the mean energy of the middle 80% of its filled states, over all its element's atoms, and its marks are the means around their 10% and 90% points. Its count includes its share of the bonds, so a formally empty shell has one too.", "What a shell has below the lowest energy that is counted, as in the 2s bands of N, O and F, is left out, so its count can be short.", "Energies are from the valence-band top, and states are counted down to −12 eV, or −17 for Tl 6s and Ba 5p. A shell may have gaps between its marks, so its centre is a mean and needn't be a level. Weight in a distant band can pull a mark far out, and the centre too.", "The shares of the highest filled and the lowest empty state are means over any states that are degenerate with them. Those within 0.3 eV can differ, since a flatter band nearby can outweigh that state.", "The rest of the states lies in shells that aren't named, such as most elements' outer s, or in no orbital, as between the atoms. Most metals' empty p shells aren't projected on, so their neighbours' counts and shares take in part of that weight.", "The empty d shell of Ba is projected on for the shares, and not for the counts.", "The d shells of Ba and Sc are wide enough to take in part of the neighbours' states, so their weight in the filled states can be too high.", "These states are calculated without spin–orbit coupling, which would split Ba 5p and Tl 6p.", "The remaining notes are on the crystal's structure and ground state.", "The gap of a halide in r²SCAN is typically 25 to 35% too narrow, by our tests.", "With spin–orbit coupling a gap in r²SCAN is usually too narrow, so it needn't be nearer the real one than the gap without."], "values": {"filled_shells": {"Tl 6s": {"electrons_per_atom": 1.9, "centre_eV": -1.82, "lower_mark_eV": -4.4, "upper_mark_eV": 0.0}, "Tl 6p": {"electrons_per_atom": 0.4, "centre_eV": -2.92, "lower_mark_eV": -4.2, "upper_mark_eV": -2.2}, "Ba 5p": {"electrons_per_atom": 5.9, "centre_eV": -10.09, "lower_mark_eV": -10.1, "upper_mark_eV": -9.2}, "Sc 3d": {"electrons_per_atom": 1.0, "centre_eV": -3.3, "lower_mark_eV": -4.0, "upper_mark_eV": -2.7}, "F 2p": {"electrons_per_atom": 5.7, "centre_eV": -2.6, "lower_mark_eV": -3.6, "upper_mark_eV": -1.7}}, "shares_within_0.3_eV_of_the_valence_band_top_percent": {"Tl 6s": 52, "F 2p": 42, "Sc 3d": 1, "Ba 5d": 1, "the rest": 3}, "shares_within_0.3_eV_of_the_conduction_band_bottom_percent": {"Tl 6p": 73, "Ba 5d": 7, "F 2p": 7, "Sc 3d": 2, "the rest": 11}, "shares_of_the_highest_filled_state_percent": {"Tl 6s": 53, "F 2p": 42, "Ba 5d": 2, "Sc 3d": 1, "the rest": 1}, "shares_of_the_lowest_empty_state_percent": {"Tl 6p": 73, "F 2p": 7, "Ba 5d": 5, "the rest": 15}}, "structure": {"cell": {"a": 6.236, "c": 5.212}, "sites": [["Tl", "1a", 0, 0, 0], ["Ba", "1d", "1/3", "2/3", 0.5], ["Sc", "1e", "2/3", "1/3", 0], ["F", "6l", 0.4142, 0.0516, 0.7788]], "relaxed_in": "r²SCAN", "starting_structure": "a calculated one from the Alexandria database"}, "ground_state": {"method": "r²SCAN", "program": "our DFT code", "energy_above_hull_meV_per_atom": 98, "magnetic_order": "none"}, "notes_on_the_results": {"notes": ["The highest energy at which Ba 5p holds most of the states is −10.06 eV, and the next band begins 1.25 eV above that."]}, "run_times": {"this_property": ["Our DFT code, r²SCAN single point with density of states, 2 runs (9 atoms, 5×5×5 k-mesh, 1,100-point k-mesh for the density of states): 13 to 17 s each on 16 vCPUs (Intel Xeon).", "Of these, the runs added for the analysis of the shells (methods run: r²SCAN) used 3.5 vCPU-minutes.", "Of these, the runs added for the analysis of the band edges (methods run: r²SCAN) used 4.5 vCPU-minutes.", "A calculation may also rest on runs that weren't added for it."]}}